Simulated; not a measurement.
{"property": "formation energy and charge levels of a defect in a 2D semiconductor or insulator", "host": "monolayer PtSe₂ (1T)", "formula": "PtSe2", "defect": "Co on a site of Se", "symbol": "Co_Se", "series": ["Atoms on a site of Se, in monolayer PtSe₂, with what is put in changing", "Monolayers with Co on the site of an anion, with the host changing"], "method": "Plane-wave PAW DFT in our DFT code, on a free-standing monolayer that repeats only in its plane, with no symmetry and no vibrations. r²SCAN+rVV10 made 64 rough relaxations in a cell of 36 sites at one k-point, from different sites, remade bonds, random moves and net spins, and from the lowest neutral shapes among 120 relaxations in a learned potential. The search had no starts from the learned potential PET-MAD. In 3,051 other cases its starts gave a neutral form over 0.1 eV (4% of a typical gap) below the other first starts' in 1.0%, and such a form of another defect in 2.4%. That test covered only neutral states. r²SCAN+rVV10 relaxed the lowest few at each charge in the main cell of 75 sites at Γ, and HSE06, which has no dispersion here, relaxed the lowest few of those, and each charge's shape at the next. r²SCAN+rVV10 also tried HSE06's lowest. rev-vdW-DF2 relaxed only r²SCAN+rVV10's lowest, or failing that HSE06's. Each of these three functionals has its own lattice, which is held. Forces were brought under 0.025 eV/Å. The charges from −2 to +2 were tried. The screened hybrid is a single point on HSE06's structure. It is r²SCAN with a share of exact exchange that follows the sheet's calculated screening, from 6% at short range to 100% at long range. Spin–orbit coupling is only in the values that name it, which are single points with any moment along the normal. Each listed charge's lowest state in the main cell was tested by our DFT code's search for lower electronic states. A charged cell is corrected to a lone defect by our own form of the dielectric-slab correction (after Komsa and others, Phys. Rev. X 4, 031044), with r²SCAN+rVV10's static polarisabilities and the far atoms' potentials.", "lab_check_and_known_error": "This kind missed its lab check for levels, sites and ionisation energies, and passed it for the type of doping. The levels were measured by tunnelling in Mo and W dichalcogenides on substrates, while these sheets are free, and are themselves uncertain by 0.1 to 0.35 eV. With spin–orbit shifts added, HSE06's one-electron levels missed 21 measured depths by 0.30 eV on average (14% of the gap, against a mark of 10%), mostly by being shallower, and ordered 87% of clearly different pairs rightly. Its charge transition levels missed 12 by 0.29 eV (15%), the screened hybrid's by 0.27 (14%), and both ordered only 55% rightly. HSE06 had the measured type of doping in 24 of 26 cases, and the site, shape or spin in 10 of 14, some of them measured on thicker crystals, and two hosts' ionisation energies missed by 3% on average. Before doubtful measurements were set aside those were 25 of 29, 10 of 15 and, for three hosts, 6%. No formation energy was checked against a measurement. In r²SCAN+rVV10, and mostly in Mo and W dichalcogenides, a cell about twice as large moved formation energies and levels by 0.02 eV on average (under 1% of the mean energy or gap), though a shallow carrier's can move by 0.2. In that functional VASP repeated 49 formation energies to 0.02 eV on average (0.7% of their mean size), and 99 levels to under 0.01 eV (0.3% of the gap). In 59 cases from across this kind, a search with three times the starts found an HSE06 state that was over 0.1 eV lower (4% of a typical gap) at 10 of 195 charges, by up to 0.85 eV, though at none in a Mo or W dichalcogenide.", "definitions": "A defect counts as named while its guests stay near their sites and no other atom leaves its own by most of a bond. Other defects of the same atoms, such as swaps, weren't searched in full. Charge transition levels are thermodynamic, between the lowest shapes and spins found at each charge, and include the weakly screened energy of charging a sheet in vacuum. Of the band gaps, only the screened hybrid's and G₀W₀'s have that energy too, so a level just beyond another method's edge (a negative depth) can be inside a free sheet's gap. The screened hybrid's depths can be a few tenths of an eV too large, as its gap is mostly wider than G₀W₀'s and lacks spin–orbit coupling. A substrate or a dielectric would narrow the gap, and make donors and acceptors shallower. A carrier spreads over the cell if its mean weight on the outer half of the atoms is over 60% of that on all. A charge that is only such a carrier isn't counted, and a method that doesn't hold a charge has no value for its levels. A defect that is positive at mid-gap acts as a donor, and one that is negative as an acceptor, while a neutral one may still be a deep trap. There two charges are given where a level lies within 0.1 eV, and a neutral defect's spread carrier counts as given up. The screening length is 2π times the in-plane polarisability. One-electron levels are Kohn–Sham eigenvalues above that method's valence band, aligned by the far atoms with no charge correction. They're among the ten bands on either side of the last filled one, less those that spread over the cell. Without spin or spin–orbit coupling each holds two electrons. HSE06's solid reservoirs have r²SCAN+rVV10's cells, which are scaled to its own minimum unless they hold layers, chains or molecules. In a limit that is rich in one of the host's elements, the monolayer sets the other's, and no further compound is considered. A method in which the monolayer is unstable against its elements has no such limits. Heights count from the bent sheet, and nearest atoms are in Å from the defect's middle, with z along the normal. Moments are Hirshfeld's. A small v is a vacancy.", "notes": ["HSE06 suits metals poorly, so its formation energies that rest on metallic Pt are less sure, though the levels don't rest on that. In HSE06, r²SCAN+rVV10 and rev-vdW-DF2 that metal has a cohesion of about 4.9, 6.1 and 5.9 eV an atom.", "The functionals differ over magnetic metals, and HSE06 suits them least, so formation energies from metallic Co are less sure, though the levels don't rest on that. In HSE06, r²SCAN+rVV10 and rev-vdW-DF2 that metal has 2.0, 1.7 and 1.6 μB, and a cohesion of 3.2, 4.9 and 5.2 eV an atom.", "Co_Se(+1) has its Co 0.14 Å from the site in r²SCAN+rVV10, from which rev-vdW-DF2 starts, against HSE06's 0.02.", "Co_Se(0) has opposed moments in HSE06, which favours them, so it may be a broken-symmetry stand-in for the true spin state. Its largest moment is 2.3 μB there, and 1.9 in r²SCAN+rVV10.", "Co_Se(-1) is counted, in r²SCAN+rVV10 and the runs that start from it, with a net spin of 4 μB.", "Co_Se(-2) fits the model of its charge poorly, so its correction is less sure.", "At the charge +2, HSE06 didn't hold a further hole at the defect."], "host_values": {"lattice_constants_Å": {"HSE06": [3.692], "r²SCAN+rVV10": [3.684], "rev-vdW-DF2": [3.719]}, "bonds_in_HSE06_Å": {"Pt–Se": [2.5]}, "band_gap_eV": {"HSE06": 1.98, "screened hybrid": 2.47, "r²SCAN+rVV10": 1.57, "rev-vdW-DF2": 1.3, "r²SCAN+rVV10 with spin–orbit coupling": 1.4, "G₀W₀ from r²SCAN, on HSE06's structure": 2.35}, "valence_band_from_the_vacuum_eV": {"HSE06": -6.13, "screened hybrid": -6.44, "r²SCAN+rVV10": -5.95, "rev-vdW-DF2": -5.86, "r²SCAN+rVV10 with spin–orbit coupling": -5.75}, "static_screening_length_in_r²SCAN+rVV10_Å": 45.9, "formation_energy_eV_per_formula_unit": {"HSE06": -1.55, "r²SCAN+rVV10": -1.06, "rev-vdW-DF2": -0.88}}, "formation_energy_when_neutral_eV": {"caution": "Some of these results are doubtful; see the notes after them.", "from hcp Co and solid Se (P3_121)": {"HSE06": 1.85, "r²SCAN+rVV10": 2.54, "rev-vdW-DF2": 2.65}, "on the two limits": "They are lower bounds, since a guest's own compounds with the host's elements may form first, which can raise them by several eV.", "Pt-rich, with Co from hcp Co": {"HSE06": 1.07, "r²SCAN+rVV10": 2.01, "rev-vdW-DF2": 2.21}, "Se-rich, with Co from hcp Co": {"HSE06": 1.85, "r²SCAN+rVV10": 2.54, "rev-vdW-DF2": 2.65}, "notes_on_the_results": {"caution": ["The defect overlaps its images, so this value depends on the cell's size. In r²SCAN+rVV10 it moves by +0.19 eV from Γ to the zone's boundary."]}}, "charge_with_the_Fermi_level_at_mid_gap": {"HSE06": "0", "screened hybrid": "0", "r²SCAN+rVV10": "0", "rev-vdW-DF2": "0"}, "charges_stable_within_the_gap": {"HSE06": [1, 0, -1], "screened hybrid": [1, 0, -1]}, "charge_transition_levels": [{"transition": "(+1/0)", "from_the_vacuum_eV": {"HSE06": -5.68, "screened hybrid": -5.6, "r²SCAN+rVV10": -5.54, "rev-vdW-DF2": -5.76, "r²SCAN+rVV10 with spin–orbit coupling": -5.54}, "above_the_valence_band_eV": {"HSE06": 0.46, "screened hybrid": 0.85, "r²SCAN+rVV10": 0.41, "rev-vdW-DF2": 0.1, "r²SCAN+rVV10 with spin–orbit coupling": 0.21}, "below_the_conduction_band_eV": {"HSE06": 1.52, "screened hybrid": 1.63, "r²SCAN+rVV10": 1.17, "rev-vdW-DF2": 1.2, "r²SCAN+rVV10 with spin–orbit coupling": 1.18}}, {"transition": "(0/-1)", "caution": "Some of these results are doubtful; see the notes after them.", "from_the_vacuum_eV": {"HSE06": -4.55, "screened hybrid": -4.49, "r²SCAN+rVV10": -4.43, "rev-vdW-DF2": -4.17, "r²SCAN+rVV10 with spin–orbit coupling": -4.41}, "above_the_valence_band_eV": {"HSE06": 1.58, "screened hybrid": 1.95, "r²SCAN+rVV10": 1.52, "rev-vdW-DF2": 1.69, "r²SCAN+rVV10 with spin–orbit coupling": 1.34}, "below_the_conduction_band_eV": {"HSE06": 0.4, "screened hybrid": 0.52, "r²SCAN+rVV10": 0.05, "rev-vdW-DF2": -0.38, "r²SCAN+rVV10 with spin–orbit coupling": 0.05}, "notes_on_the_results": {"caution": ["At the charge -1, r²SCAN+rVV10 has another shape or spin than HSE06, and rev-vdW-DF2 starts from that."]}}, {"transition": "(-1/-2)", "caution": "Some of these results are doubtful; see the notes after them.", "from_the_vacuum_eV": {"HSE06": -3.9, "screened hybrid": -3.81, "r²SCAN+rVV10": -3.67, "rev-vdW-DF2": -3.82, "r²SCAN+rVV10 with spin–orbit coupling": -3.65}, "above_the_valence_band_eV": {"HSE06": 2.23, "screened hybrid": 2.63, "r²SCAN+rVV10": 2.28, "rev-vdW-DF2": 2.04, "r²SCAN+rVV10 with spin–orbit coupling": 2.1}, "below_the_conduction_band_eV": {"HSE06": -0.25, "screened hybrid": -0.16, "r²SCAN+rVV10": -0.7, "rev-vdW-DF2": -0.73, "r²SCAN+rVV10 with spin–orbit coupling": -0.7}, "notes_on_the_results": {"caution": ["At the charge -1, r²SCAN+rVV10 has another shape or spin than HSE06, and rev-vdW-DF2 starts from that."]}}], "agreement_of_the_methods": "HSE06, r²SCAN+rVV10 and rev-vdW-DF2 agree on the sign of the formation energy from the elements, and span 0.80 eV, or 30% of the largest. HSE06, screened hybrid, r²SCAN+rVV10 and rev-vdW-DF2 agree on its charge at mid-gap. From the vacuum, the 4 functionals' (+1/0) levels span 0.22 eV, or 11% of HSE06's gap. From the vacuum, the 4 functionals' (0/-1) levels span 0.38 eV, or 19% of HSE06's gap. From the vacuum, the 4 functionals' (-1/-2) levels span 0.23 eV, or 12% of HSE06's gap.", "states": [{"charge": 1, "method": "HSE06", "net_spin_μB": 2, "structure": "One Co lies on a site of Se, with 3 Pt at 2.48 Å.", "largest_moments_μB": ["Co 2.21", "Se -0.06", "Se -0.06", "Se -0.06"], "Bader_charges_e": ["Co +0.58"], "one_electron_levels_in_the_gap_eV": {"HSE06": ["1.34 (×2): up, empty, 55% on Se, 34% on Pt, 11% on Co", "1.51 (×2): down, empty, 46% on Se, 33% on Pt, 22% on Co"], "r²SCAN+rVV10 with spin–orbit coupling": ["0.71: empty", "0.83: empty", "0.89: empty", "0.98: empty", "1.32: empty", "1.37: empty"]}, "charge_correction_eV": 0.75, "nearest_atoms": ["Co 0.00 0.00 1.24", "Pt 0.00 -2.11 -0.06", "Pt -1.83 1.06 -0.06", "Pt 1.83 1.06 -0.06", "Se 1.84 -1.06 -1.36", "Se -1.84 -1.06 -1.36", "Se 0.00 2.13 -1.36", "Se 3.64 0.00 1.28", "Se -1.83 -3.15 1.28", "Se -3.64 0.00 1.28", "Se -1.82 3.16 1.28", "Se 1.83 -3.15 1.28", "Se 1.82 3.16 1.28"]}, {"charge": 0, "method": "HSE06", "net_spin_μB": 1, "structure": "One Co lies 0.10 Å inwards from a site of Se, with 3 Pt at 2.46 Å.", "largest_moments_μB": ["Co 2.33", "Se -0.25", "Se -0.25", "Se -0.25", "Pt -0.10", "Pt -0.10", "Pt -0.10"], "Bader_charges_e": ["Co +0.68"], "one_electron_levels_in_the_gap_eV": {"HSE06": ["0.08: up, filled, 75% on Se, 15% on Pt, 10% on Co", "1.51 (×2): up, empty, 57% on Se, 34% on Pt, 9% on Co"], "r²SCAN+rVV10 with spin–orbit coupling": ["0.04 (×2): filled", "1.01: empty", "1.19: empty"]}, "nearest_atoms": ["Co 0.00 0.00 1.17", "Pt 0.00 -2.14 -0.05", "Pt -1.85 1.08 -0.05", "Pt 1.86 1.08 -0.04", "Se -1.83 -1.05 -1.33", "Se 1.84 -1.05 -1.32", "Se 0.01 2.12 -1.32", "Se -1.83 -3.17 1.27", "Se -3.66 0.01 1.27", "Se 1.83 -3.17 1.27", "Se -1.83 3.18 1.28", "Se 3.67 0.01 1.28", "Se 1.84 3.18 1.28"], "next_states_found": [{"higher_by_eV": {"HSE06": 0.26}, "net_spin_μB": 3, "structure": "One Co lies 0.11 Å inwards and 0.05 Å sideways from a site of Se, with 3 Pt at 2.44 and 2.47 (×2) Å."}]}, {"charge": -1, "method": "HSE06", "net_spin_μB": 2, "structure": "One Co lies 0.15 Å inwards from a site of Se, with 3 Pt at 2.43 and 2.47 (×2) Å.", "largest_moments_μB": ["Co 2.46", "Se -0.19", "Se -0.19", "Pt 0.10", "Pt -0.07", "Pt -0.07"], "Bader_charges_e": ["Co +0.72"], "one_electron_levels_in_the_gap_eV": {"HSE06": ["0.12: up, filled, 76% on Se, 16% on Pt, 9% on Co", "0.98: up, filled, 63% on Se, 29% on Pt, 8% on Co", "1.49: up, empty, 57% on Se, 35% on Pt, 8% on Co", "0.21: down, filled, 69% on Se, 18% on Pt, 13% on Co", "0.45: down, filled, 69% on Se, 19% on Pt, 13% on Co"], "r²SCAN+rVV10 with spin–orbit coupling": ["0.08: filled", "0.66: filled", "0.82: filled", "1.34: empty"]}, "charge_correction_eV": 0.71, "nearest_atoms": ["Co 0.00 0.00 1.12", "Pt 0.00 -2.14 -0.04", "Pt -1.85 1.15 -0.04", "Pt 1.85 1.15 -0.04", "Se 1.81 -1.00 -1.29", "Se -1.81 -1.00 -1.29", "Se 0.00 2.18 -1.31", "Se 3.65 0.05 1.28", "Se -3.66 0.05 1.28", "Se 1.82 -3.18 1.24", "Se -1.82 -3.18 1.24", "Se -1.84 3.24 1.28", "Se 1.84 3.24 1.28"], "next_states_found": [{"higher_by_eV": {"HSE06": 0.07}, "net_spin_μB": 4, "structure": "One Co lies 0.18 Å inwards from a site of Se, with 3 Pt at 2.45 Å."}]}, {"charge": -2, "method": "HSE06", "net_spin_μB": 3, "structure": "One Co lies 0.17 Å inwards from a site of Se, with 3 Pt at 2.46 Å.", "largest_moments_μB": ["Co 2.57", "Pt 0.09", "Pt 0.09", "Pt 0.09"], "Bader_charges_e": ["Co +0.77"], "one_electron_levels_in_the_gap_eV": {"HSE06": ["0.16: up, filled, 77% on Se, 16% on Pt, 7% on Co", "0.92 (×2): up, filled, 64% on Se, 29% on Pt, 6% on Co", "0.20: down, filled, 77% on Se, 17% on Pt, 6% on Co", "0.53 (×2): down, filled, 69% on Se, 20% on Pt, 11% on Co"], "r²SCAN+rVV10 with spin–orbit coupling": ["0.09 (×2): filled", "0.24 (×2): filled", "0.43 (×2): filled", "0.86: filled", "1.01: filled"]}, "charge_correction_eV": 2.91, "nearest_atoms": ["Co 0.00 0.00 1.09", "Pt 0.00 -2.18 -0.04", "Pt 1.89 1.09 -0.04", "Pt -1.89 1.09 -0.04", "Se 1.82 -1.05 -1.28", "Se -1.82 -1.05 -1.28", "Se 0.00 2.10 -1.28", "Se -1.87 3.19 1.25", "Se 1.83 -3.21 1.25", "Se 3.69 0.02 1.25", "Se 1.86 3.19 1.25", "Se -1.83 -3.21 1.25", "Se -3.70 0.02 1.25"]}], "run_times": ["r²SCAN+rVV10 single point in our DFT code (36 atoms): 16 s on 4 vCPUs (AMD EPYC).", "r²SCAN+rVV10 rough relaxations of the search, up to eight in turn, in our DFT code, 17 runs (36 atoms): 63 to 2,156 s each on 4 vCPUs (AMD EPYC 9755).", "relaxations with a learned potential, and not DFT (36 atoms): 2 s on one shared H100.", "r²SCAN+rVV10 single point in our DFT code, 6 runs (75 atoms): 33 to 291 s each on 16 vCPUs (AMD EPYC, AMD EPYC 9755, Intel Xeon 6975P-C).", "r²SCAN+rVV10 relaxation in our DFT code, 9 runs (75 atoms): 241 to 536 s each on 16 vCPUs (AMD EPYC 9755, Intel Xeon 6975P-C).", "HSE06 single point in our DFT code (75 atoms): 15 s on one H200.", "HSE06 relaxation in our DFT code, 12 runs (75 atoms): 18 to 28 s each on one H100.", "HSE06 search for a lower electronic state in our DFT code, 4 runs (75 atoms): 41 to 65 s each on one H100.", "r²SCAN+rVV10 search for a lower electronic state in our DFT code, 4 runs (75 atoms): 520 to 887 s each on 16 vCPUs (AMD EPYC 9755, Intel Xeon 6975P-C).", "screened hybrid single point in our DFT code (75 atoms): 23 s on one H200.", "screened hybrid single point with a search for a lower electronic state in our DFT code, 4 runs (75 atoms): 121 to 141 s each on one H100.", "rev-vdW-DF2 single point in our DFT code (75 atoms): 21 s on 16 vCPUs (AMD EPYC).", "rev-vdW-DF2 relaxation with a search for a lower electronic state in our DFT code, 4 runs (75 atoms): 194 to 596 s each on 16 vCPUs (AMD EPYC 9755, Intel Xeon 6975P-C).", "r²SCAN+rVV10 spin–orbit single point in our DFT code (75 atoms): 12 s on one H100.", "r²SCAN+rVV10 spin–orbit single point with a search for a lower electronic state in our DFT code, 4 runs (75 atoms): 40 to 101 s each on one H100."]}